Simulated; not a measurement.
{"title": "Br• breaking the Si–Si dimer bond of (*Si)₂(*SiF)SiF, on Si(100)-(2×1), with one F on each dimer atom", "sort": "a radical's attack on a dimer bond", "process": "chemical etching, by neutral molecules or atoms in a vacuum, with no ions, light or solvent", "equation": "(*Si)₂(*SiF)SiF + Br(g) → (*Si)₂SiBrF + *SiF•", "notation": "A star marks an atom that is bound to the rest of the solid, a dot a dangling bond, and (g) one molecule or atom in the gas.", "surface": "Si(100)-(2×1), with one F on each dimer atom.", "molecules": ["Br, bromine atom"], "series": [{"series": "A radical breaks one of a surface atom's bonds (the surface: Si(100)-(2×1), with one F on each dimer atom; the site: 1; the bond: to *SiF (a dimer bond); the atom's end groups: F; the atom's bonds to the solid: 3; the atom that the radical attacks: the reacting one)", "what_changes": "the etchant", "here": "Br"}, {"series": "A radical breaks one of a surface atom's bonds (the etchant: Br; the atom's end groups: F; the atom's bonds to the solid: 3; the atom that the radical attacks: the reacting one; the kind of bond: one to the solid)", "what_changes": "the surface and its site", "here": "Si(100)-(2×1), with one F on each dimer atom; site 1; (*Si)₂(*SiF)SiF; bond to *SiF (a dimer bond)"}, {"series": "A radical breaks one of a surface atom's bonds (the etchant: Br; the surface: Si(100)-(2×1), with one F on each dimer atom; the site: 1; the atom's end groups at first: F; the atom that the radical attacks: the reacting one; the kind of bond: one to the solid; the earlier steps' gas: F₂)", "what_changes": "the number of earlier steps on that atom", "here": "0, (*Si)₂(*SiF)SiF, bond to *SiF (a dimer bond)"}], "method": {"slab": "The slab was cut from the bulk crystal, with 7 atomic layers and an H-capped back. The lowest 2 layers and their H are held. For this record DFT relaxed all but the 32 held atoms of the slab's 80 (Si₅₆H₁₆F₈), in a periodic cell of 10.87 by 10.87 Å at 90° (1.18 nm²) that is 27.5 Å high.", "dft": "Plane-wave PAW DFT, with a cutoff of 570 eV (around which the plane waves fade out), a 2×2 mesh of k-points shifted from Γ by 0.5 and 0.5 of a step, Gaussian smearing of 0.01 eV and a dipole correction. Each gas is one molecule in a box, at the same cutoff. Structures were converged on r²SCAN+rVV10's own forces, to 0.03 eV/Å unless a doubt says otherwise, by our optimiser, in which a learned potential only chooses the next point. Each energy is then a single point with a search for lower electronic states, magnetic ones included. The values in HSE06-D3(BJ), rev-vdW-DF2 and RPBE are such single points on r²SCAN+rVV10's structures, and not those methods' own minima or saddles. RPBE has no dispersion term, so can put a state that dispersion binds, as it does a large adsorbed molecule, far too high.", "search": "Paths were searched with the potential PET-MAD (PET-MAD-S 1.6, learned from r²SCAN without spin), with D3(BJ) added. From 1 choice of reacting atoms it relaxed 95 poses with the bonds half made, tried to climb from 2 of them to saddles, and drove the bonds from 10 other starts, and found 11 paths, repeats included. The lowest paths, if any, were then tried in DFT. A lower path, or another reaction altogether, may exist. Any barrier between the gas and the path's start wasn't searched for in DFT. Beside those counts, a second search from 21 new starts, with another learned potential, offered DFT two further paths. Paths that begin after some other reaction were refused. The lowest product was also sought by a second search, from new starts. Products with no other broken bond were also sought from every side of the bond. The searches for paths gave DFT none of this step. In a further try DFT led the etchant to the bond along 5 open lines, which PET-MAD had helped to choose. On a line, one of the etchant's atoms was held near points 0.2 Å apart while the rest relaxed roughly, and was then let go. Saddles were sought freely from the humps of any line that ended as asked. Of 5 starts, 1 gave the step's new bonds with no other change, and 4 took the etchant to another atom or bond. DFT then repeated 3 refused starts, from this try or the earlier searches, with the same step at any atom that is equivalent by symmetry now counting. The path that is given came from that try. The etchant bound at such an equivalent atom, and the structures up to there were moved to the named one by that symmetry.", "clusters": "A value “on a cluster” is the slab's in HSE06-D3(BJ), plus the named method's less HSE06-D3(BJ)'s on H12BrF2Si9, which is cut from each structure around the reacting atoms, with H on its 12 cut bonds. A gas is its own cluster. Those runs are the DFT code's, all-electron and scalar-relativistic, with the functionals in x2c-TZVPPall with added diffuse functions, and with no counterpoise correction. Whatever the cluster leaves out, such as most of a molecule's binding by dispersion, stays the hybrid's. As a test of the cut, the change from r²SCAN+rVV10 to HSE06-D3(BJ) in the reaction energy differs by 0.01 eV between cluster and slab, or 1% of that value.", "zero_point_terms": "They are harmonic, from the vibrations of 11 atoms at and around the reacting bonds, with all the others held.", "warnings": "The optimiser's points go through the program's interface for dynamics, which can warn of a trajectory's energy whenever the search jumps to an unrelated structure. A real change of electronic state at a given structure shows against its single point, and is then listed as a doubt."}, "known_errors": ["For five abstractions of H from silanes and germane by H or Br atoms in the gas, whose measured activation energies are 0.03 to 0.22 eV, r²SCAN+rVV10 and HSE06-D3(BJ) gave no barrier, and CCSD(T) on r²SCAN+rVV10's paths was 67% too low, so all missed our mark. The highest step of one atom's removal didn't predict the measured activation energies of eight whole etches of Si and SiO₂, and missed our mark. Three of those, all by halogens or their atoms, had a stage for which no path to a stable product was found, and the other five were off by 0.8 eV on average (about 80%).", "In a random 44 steps with a whole barrier, a harder search from another seed moved that by a mean 0.04 eV (3%), and lowered no highest saddle by over 0.05 eV, but in two it found only a barrier 0.3 or 0.5 eV (5 or 48%) higher. Of eight with a partial or stray path, it lowered one by 1.05 eV (75% of those barriers' mean). Of 11 with no barrier, it gave a saddle in one. ", "Energies are electronic ones, extrapolated to no smearing, with no zero-point, thermal or entropy terms and no spin–orbit coupling. They hold for this slab and coverage, and the slab's size wasn't varied for this case."], "doubts": ["Semilocal DFT spreads an unpaired electron too widely, which usually lowers a radical's barriers, and can remove them.", "Spin–orbit coupling is left out. It lowers a free halogen atom more than a bound one, so energies from the gas are too low, slightly for Cl and most for I."], "reacting_bonds": {"mechanism_searched": "The radical binds to the reacting Si atom, and the bond parts. An attack on the bond's other atom is another step.", "site_and_mechanism": "directly", "bonds_to_form": ["Si49–Br81"], "bonds_to_break": ["Si49–Si52"]}, "outcome": "No barrier was found along this path. DFT followed it to the reacted state. It starts 0.12 eV below the reactants apart, with the gas's nearest atom 3.5 Å from one of the surface's. The etchant was led along one line towards an equivalent of the atom that took it, and was let go once it had come close to an atom of the surface. From any point to a later one the energy rose by no more than 0.01 eV. A free etchant may well be drawn to another atom first.", "values": [{"quantity": "barrier from the path's start to its end", "definition": "No saddle was found, in r²SCAN+rVV10. The other methods didn't test that.", "eV": {"r²SCAN+rVV10": 0.0}}, {"quantity": "reaction energy", "definition": "The energy of the path's end less that of the reactants apart. It's negative where the step releases energy. The product is the minimum in which this path ends, and may not be the lowest.", "eV": {"r²SCAN+rVV10": -1.76, "HSE06-D3(BJ)": -1.7, "rev-vdW-DF2": -1.67, "RPBE": -1.1, "ωB97M-V on a cluster": -1.56}, "agreement": "The slab's 3 methods with dispersion agree on the sign, and span 0.09 eV, or 5% of r²SCAN+rVV10's value. RPBE, without dispersion, has the same sign as r²SCAN+rVV10.", "zero_point_term_to_add_eV": {"r²SCAN+rVV10": 0.01}}], "notes": ["A separate search over sites and conformers found no product of this equation alone that lies more than 0.05 eV below this path's."], "states": {"about": "All of these are r²SCAN+rVV10's, unless a key names another method. An atom's number is its place in the cell, and a bonded neighbour is any atom within about 1.3 times the sum of the covalent radii, which at a saddle can be a mere contact. Energies count from the surface before the step, with any arriving gas far away. Bader's charges are left out where their basins were doubtful, and on a slab with covalent bonds between like atoms, where their signs can mislead. Löwdin's are on another scale, and are too positive by the electrons that their orbitals miss, as their mean shows. Atoms' moments are Hirshfeld's. A slab's gap and edges are those of the whole thin slab at its k-points, surface states and underside included, so they aren't the material's own. Those points omit Γ, so they can overstate even the slab's gap, and serve only to compare states. The dipole is the whole cell's, and is positive where its positive end is on top.", "in_order": [{"state": "the surface before the step", "is": "a minimum", "lengths_Å": {"Si49–Si52": 2.42}, "bonded_neighbours_Å": {"Si49": "F73 1.60, Si48 2.35, Si41 2.35, Si52 2.42", "Si52": "F76 1.60, Si44 2.35, Si43 2.35, Si49 2.42"}, "loewdin_charges_e": {"Si49": 0.69, "Si52": 0.69, "mean of all atoms": 0.04}, "gap_eV": {"r²SCAN+rVV10": 1.42, "HSE06-D3(BJ)": 1.88}, "band_edges_from_the_vacuum_eV": {"r²SCAN+rVV10": {"highest_filled": -6.74, "lowest_empty": -5.32}, "HSE06-D3(BJ)": {"highest_filled": -7.12, "lowest_empty": -5.24}}, "dipole_e_Å": -1.01}, {"state": "the arriving gas", "is": "an atom of Br", "bonded_neighbours_Å": {"Br81": "none"}, "loewdin_charges_e": {"Br81": 0.01, "mean of all atoms": 0.01}, "moments_muB": {"molecule": 1.0, "Br81": 1.0}}, {"state": "the path's start", "is": "no minimum, but the outer end of the line along which the etchant was led", "energy_eV": -0.12, "lengths_Å": {"Si49–Br81": 4.59, "Si49–Si52": 2.43}}, {"state": "the path's end", "is": "a minimum", "energy_eV": -1.76, "lengths_Å": {"Si49–Br81": 2.23, "Si49–Si52": 3.6}, "bonded_neighbours_Å": {"Si49": "F73 1.62, Br81 2.23, Si41 2.35, Si48 2.35", "Si52": "F76 1.60, Si43 2.32, Si44 2.32", "Br81": "Si49 2.23"}, "loewdin_charges_e": {"Si49": 0.86, "Si52": 0.67, "Br81": -0.1, "mean of all atoms": 0.04}, "moments_muB": {"cell": 1.0, "Si52": 0.47}, "gap_eV": {"r²SCAN+rVV10": 1.0, "HSE06-D3(BJ)": 1.39}, "dipole_e_Å": -0.86}]}, "structures": {"about": "Positions in Å of the reacting groups and the atoms that hold them, with the vacuum along +z. The minima and saddles are r²SCAN+rVV10's. The slab is periodic in its plane, so two bonded atoms may be printed a cell apart.", "the path's start": "Si41 4.13 6.74 13.73; Si43 4.01 1.40 13.73; Si44 6.73 4.13 13.73; Si48 1.42 4.02 13.74; Si49 3.23 4.93 14.94; Si52 4.93 3.20 14.93; F73 2.84 5.35 16.44; F76 5.36 2.80 16.42; Br81 3.08 3.10 19.14", "the path's end": "Si41 4.14 6.77 13.73; Si43 4.02 1.37 13.72; Si44 6.78 4.13 13.72; Si48 1.39 4.01 13.73; Si49 2.63 5.53 15.03; Si52 5.17 2.98 14.93; F73 1.53 6.63 15.47; F76 5.73 2.42 16.33; Br81 3.38 4.78 16.99"}, "run_times": ["search for the step's paths with the learned potential PET-MAD and D3(BJ), 2 runs (81 atoms): 370 to 691 s each on 16 vCPUs (AMD EPYC, Intel Xeon).", "starts for a second search with the learned potential PET-MAD and D3(BJ), 2 runs (81 atoms): 81 to 223 s each on 8 vCPUs (AMD EPYC, Intel Xeon).", "searches for saddles and their ends with a learned potential, and not DFT, 2 runs (81 atoms): 23 to 132 s each on one shared H100.", "single points on a second search's paths with the learned potential PET-MAD and D3(BJ), 2 runs (81 atoms): 22 to 44 s each on 4 vCPUs (Intel Xeon).", "r²SCAN+rVV10 relaxation, with the learned potential PET-MAD choosing the steps, 18 runs (80 to 81 atoms): 30 to 1,050 s each on 16 vCPUs (AMD EPYC, AMD EPYC 9755, Intel Xeon, Intel Xeon 6975P-C).", "r²SCAN+rVV10 single point, with a search for lower electronic states, 23 runs (80 to 81 atoms): 48 to 1,298 s each on 16 vCPUs (AMD EPYC, AMD EPYC 9755, Intel Xeon, Intel Xeon 6975P-C, Intel Xeon Platinum 8488C).", "r²SCAN+rVV10 relaxation of a molecule in the DFT code, with the learned potential PET-MAD choosing the steps (1 atoms): 313 s on 8 vCPUs (AMD EPYC 9755).", "r²SCAN+rVV10 single point of a molecule in the DFT code, with a search for lower electronic states (1 atoms): 397 s on 8 vCPUs (AMD EPYC 9755).", "r²SCAN+rVV10 search for saddles and their ends in the DFT code, with the learned potential PET-MAD choosing the steps, 2 runs (81 atoms): 6,730 to 50,139 s each on 16 vCPUs (AMD EPYC, Intel Xeon).", "search for the lowest product with the learned potential PET-MAD and D3(BJ) (81 atoms): 113 s on 16 vCPUs (Intel Xeon).", "rev-vdW-DF2 single point of a molecule in the DFT code, with a search for lower electronic states (1 atoms): 193 s on 8 vCPUs (AMD EPYC 9755).", "RPBE single point of a molecule in the DFT code, with a search for lower electronic states (1 atoms): 119 s on 8 vCPUs (Intel Xeon).", "HSE06-D3(BJ) single point of a molecule in the DFT code, with a search for lower electronic states (1 atoms): 175 s on 8 vCPUs (Intel Xeon).", "rev-vdW-DF2 single point, with a search for lower electronic states, 4 runs (80 to 81 atoms): 40 to 109 s each on 16 vCPUs (AMD EPYC).", "RPBE single point, with a search for lower electronic states, 4 runs (80 to 81 atoms): 32 to 225 s each on 16 vCPUs (AMD EPYC, AMD EPYC 9755, Intel Xeon 6975P-C).", "HSE06-D3(BJ) single point, with a search for lower electronic states, 2 runs (80 atoms): 14 to 18 s each on one H200.", "HSE06-D3(BJ) single point, with a search for lower electronic states, 2 runs (81 atoms): 16 to 25 s each on one H100.", "r²SCAN+rVV10 force constants by finite differences in the DFT code, 10 runs (80 to 81 atoms): 618 to 2,584 s each on 16 vCPUs (AMD EPYC 9755, Intel Xeon 6975P-C, Intel Xeon Platinum 8488C).", "r²SCAN+rVV10 force constants by finite differences in the DFT code (1 atoms): 215 s on 8 vCPUs (AMD EPYC 9755).", "rev-vdW-DF2 single points on 3 structures in the DFT code, with a search for lower electronic states (81 atoms): 346 s on 16 vCPUs (Intel Xeon 6975P-C).", "RPBE single points on 3 structures in the DFT code, with a search for lower electronic states (81 atoms): 202 s on 16 vCPUs (AMD EPYC).", "HSE06-D3(BJ) single points on 3 structures in the DFT code, with a search for lower electronic states (81 atoms): 45 s on one H100.", "search for open lines to the bond with the learned potential PET-MAD and D3(BJ) (81 atoms): 388 s on 16 vCPUs (Intel Xeon).", "r²SCAN+rVV10 search for a direct attack in the DFT code, with the learned potential PET-MAD choosing the steps, 8 runs (81 atoms): 1,542 to 4,509 s each on 16 vCPUs (AMD EPYC, AMD EPYC 9755, Intel Xeon, Intel Xeon Platinum 8488C).", "first guesses at the step's saddles with the learned potential PET-MAD and D3(BJ) (81 atoms): 257 s on 16 vCPUs (AMD EPYC).", "relaxations with a learned potential, and not DFT (81 atoms): 31 s on one shared H100.", "checks of the proposed structures with the learned potential PET-MAD and D3(BJ) (81 atoms): 16 s on 8 vCPUs (AMD EPYC).", "search for an intact product with the learned potential PET-MAD and D3(BJ) (81 atoms): 179 s on 16 vCPUs (Intel Xeon).", "rev-vdW-DF2 single points on 2 structures in the DFT code, with a search for lower electronic states (81 atoms): 320 s on 16 vCPUs (AMD EPYC 9755).", "RPBE single points on 2 structures in the DFT code, with a search for lower electronic states (81 atoms): 296 s on 16 vCPUs (AMD EPYC 9755).", "HSE06-D3(BJ) single points on 2 structures in the DFT code, with a search for lower electronic states (81 atoms): 48 s on one H100.", "single points of a molecule or a capped cluster in HSE06-D3(BJ), ωB97M-V, r²SCAN+rVV10, in a triple-zeta basis, in the DFT code, 4 runs (1 to 24 atoms): 3 to 361 s each on 8 vCPUs (AMD EPYC, AMD EPYC 9755)."]}